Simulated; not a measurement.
{"formula": "HfNbGe2Sb2", "space_group": "P4mm", "property": "orbital make-up of the electronic states", "method": {"name": "r²SCAN, with Löwdin's projections of the states", "program": "our DFT code", "known_error": "In our tests on 61 crystals, our DFT code and VASP agreed within 0.05 eV on a centre and 1 point on a share nine times in ten, but another choice of orbitals often changes a share by 10 to 60% of itself, and typically moves a centre by 0.1 eV, or by 0.3 for an early metal's d and 0.7 for a metal's p."}, "notes": ["Our DFT code projects the states on free atoms' orbitals, made orthogonal by Löwdin's method, and our own script averages over energy, so counts and shares are approximate.", "A shell's centre is the mean energy of the middle 80% of its filled states, over all its element's atoms, and its marks are the means around their 10% and 90% points. Its count includes its share of the bonds, so a formally empty shell has one too.", "Energies are from the Fermi level, and states are counted down to −17 eV. A shell may have gaps between its marks, so its centre is a mean and needn't be a level. Weight in a distant band can pull a mark far out, and the centre too.", "Densities of states are of both spins, and are converged to about 5%, except beside narrow peaks and in dips. Those at the Fermi level are averaged over about 0.1 eV, so beside a steep edge they take in its tail.", "The rest of the states lies in shells that aren't named, such as most elements' outer s, or in no orbital, as between the atoms. Most metals' empty p shells aren't projected on, so their neighbours' counts and shares take in part of that weight.", "These states are calculated without spin–orbit coupling, which would split Hf 5d and Sb 5p."], "structure": {"cell": {"a": 3.766, "c": 8.42}, "sites": [["Hf", "1a", 0, 0, 0], ["Nb", "1b", 0.5, 0.5, 0.4943], ["Ge", "2c", 0.5, 0, 0.2528], ["Sb", "1a", 0, 0, 0.6312], ["Sb", "1b", 0.5, 0.5, 0.8553]], "relaxed_in": "r²SCAN", "starting_structure": "a calculated one from the Open Quantum Materials Database"}, "values": {"filled_shells": {"Hf 5d": {"electrons_per_atom": 3.3, "centre_eV": -2.55, "lower_mark_eV": -8.0, "upper_mark_eV": -0.6}, "Nb 4d": {"electrons_per_atom": 4.5, "centre_eV": -2.5, "lower_mark_eV": -6.9, "upper_mark_eV": -0.7}, "Ge 4s": {"electrons_per_atom": 1.3, "centre_eV": -8.91, "lower_mark_eV": -11.9, "upper_mark_eV": -4.2}, "Ge 4p": {"electrons_per_atom": 2.7, "centre_eV": -3.68, "lower_mark_eV": null, "upper_mark_eV": -1.4}, "Sb 5s": {"electrons_per_atom": 1.5, "centre_eV": -9.63, "lower_mark_eV": -11.6, "upper_mark_eV": -5.7}, "Sb 5p": {"electrons_per_atom": 3.3, "centre_eV": -3.25, "lower_mark_eV": -6.6, "upper_mark_eV": -1.2}}, "states_at_the_fermi_level_per_eV_per_atom": 0.27, "mean_states_per_eV_per_atom_in_ranges_from_the_fermi_level": {"−1.5 to 0 eV": 0.45, "−0.3 to 0 eV": 0.3, "0 to 0.3 eV": 0.24, "0 to 1.5 eV": 0.33}, "shares_at_the_fermi_level_percent": {"Nb 4d": 34, "Hf 5d": 28, "Sb 5p": 17, "Ge 4p": 13, "Ge 4s": 2, "Sb 5s": 1, "the rest": 4}, "states_at_the_fermi_level_per_eV_per_atom_of_its_element": {"Hf 5d": 0.46, "Nb 4d": 0.55, "Ge 4s": 0.013, "Ge 4p": 0.11, "Sb 5s": 0.011, "Sb 5p": 0.14}}, "ground_state": {"method": "r²SCAN", "program": "our DFT code", "energy_above_hull_meV_per_atom": 1, "magnetic_order": "none"}, "notes_on_the_results": {"notes": ["Part of Ge 4p lies far down, among the s bands, which pull its lower mark down to −9.1 eV, so that isn't given as a value.", "Within 1.5 eV of the Fermi level the density of states, per eV and atom and averaged over about 0.1 eV, is highest (0.88) at −1.45 eV. Within 1.5 eV of the Fermi level it is lowest (0.24) at +0.15 eV."]}, "run_times": {"this_property": ["Our DFT code, r²SCAN single point with density of states (6 atoms, 500 k-points, 2,312-point k-mesh for the density of states): 53 s on 4 vCPUs (AMD EPYC)."]}}